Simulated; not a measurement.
{"what": "Modifying a surface, as before an etch: added N, on bare 4H-SiC(11-20)", "coverage": "8 N atoms in the cell, which is 7.5 per nm², or 4 for each (1×1) cell of the unreconstructed face", "series": "The coverage changes, through 2, 4, 8 and 16 in the cell.", "method": "Plane-wave PAW DFT in our DFT code, with a smooth cutoff centred on 570 eV, a Γ-centred 3×3 mesh, a dipole correction, and Gaussian smearing of 0.02 eV, extrapolated to zero. Slabs and gases were relaxed in r²SCAN+rVV10. RPBE, rev-vdW-DF2 and HSE06 are single points on the r²SCAN+rVV10 structures and lattice, and of those only rev-vdW-DF2 has dispersion. The cell keeps the untreated lattice, so a modified layer can be strained. Energies have no zero-point, thermal or spin–orbit terms, and none is a barrier. Each slab's energy had a search for lower electronic states, spin-polarised ones included (a lighter one in HSE06). Each gas is the lowest of a few shapes, in each functional's own lowest spin, which needn't be the measured ground state.", "starting_surface": "C₅₆Si₅₆, over 107.2 Å². The slab was cut from the bulk crystal, with 7 atomic layers and a bare, relaxed back. The lowest 3 are held. The best arrangements from annealing with the learned potential PET-MAD-S were at most 0.01 eV lower in DFT.", "search": "Basin hopping with short anneals, on the learned potentials PET-MAD-XS and PET-MAD-S (1.6), which have no spin, tried 7,777 structures, with the added atoms on the surface, in its bonds and beneath it. From the lowest, 400 more were tried on another learned potential. The lowest structures at a neighbouring coverage (after a further search) and with other added elements were also tried here, first on a learned potential. The structure shown was missed by this coverage's own search, and found by a further search from a neighbouring coverage's lowest. The surface's own atoms could move, but none was added or lost. A structure didn't count if a molecule had come off, if two like added atoms had bonded, if one lay among the held atoms, or if it stood over 6 Å above the starting top. DFT calculated 24 of them and relaxed 16, with PET-MAD-S choosing the optimiser's steps. DFT ranked them without spin, apart from the few that had a search for lower states, and then tried 11 of the others again with spin. The lowest in this cell needn't be the real surface's form, nor one that it can reach.", "known_errors": "This kind's check against measurements passed for structures, and missed for energies and levels. In r²SCAN+rVV10, 25 bond lengths of adatoms on metals, Si and Ge were off by a mean 1.3% (0.03 Å), and the commonest site was right in all 30 layers, though for I on Ni(100) the lowest structure was a rebuilt one, and not the measured overlayer. It overbound H, O, Cl and I on metals by a mean 12% of the bond to the free atom (0.41 eV in 14 cases, against a mark of 8%), and by 28% in the four with a halogen. On those 14, rev-vdW-DF2 erred by 12% and RPBE by 5%. They take the lowest calculated coverage, which can be below the measured one. In r²SCAN+rVV10, eight changes of a work function, ionisation energy or electron affinity were off by a mean 38% (0.51 eV, against a mark of 25%), and 11 of 12 measured signs were right. The largest error was 87% (2.6 eV), for O on diamond, where the search found a rebuilt layer that the real surface needn't have. No binding energy was checked on a semiconductor. Against nine measured enthalpies of reactions among main-group gases, the bare electronic energies were off by a mean 2% (0.16 eV) in r²SCAN+rVV10, 8% in RPBE, 5% in rev-vdW-DF2 and 2% in HSE06. Against four of tungsten's fluorides, which also lack spin–orbit coupling, r²SCAN+rVV10 overbound by a mean 7% (0.9 eV). Removal energies haven't been checked against measurements, and aren't etch rates. They can jump by several eV between coverages, with how well the hole heals. Of about 1,600 whose remaining atoms another calculation also reached, a fifth were over 10% lower with the rest in its lowest known form. RPBE's removal energies can be far below the others'. In one test each on Si, TiN and HfO₂, relaxing the slabs in RPBE at its own volume raised them by 1, 5 and 19% (up to 0.65 eV), which closed under a fifth of that difference. A second search, twice as hard and from another seed, ended over 0.05 eV a cell above or below the first in 3 of 78 plain overlayers, and in 33 of 76 rebuilt layers. Those 33 differed by a median 3% of the mean reaction energy (0.04 eV), and four by over 10%. On the same structures and one k-point, VASP differed from our DFT code by a mean 0.7% in both 173 reaction energies (0.01 eV) and 100 removal energies (0.03 eV). Lower structures can still have been missed. A rebuilt layer's shift of levels depends on the structure that its search ended in, which all the methods share. In 76 such layers a second search moved it by a mean 22% (0.24 eV) in r²SCAN+rVV10, and by up to 2 eV, with a change of sign. It moved 78 plain overlayers' shifts by a mean 4%, and seven of those by 0.05 to 0.5 eV.", "lowest_structure_in_r²SCAN+rVV10": "Back bonds broken in the cell: 14. Added atoms that lie beneath a neighbour: 0. Atoms other than H, N, O, S and halogens that lie over 1.2 Å from the starting places that they best match: 5 C (up to 4.8 Å). New bonds among the surface's own atoms: 4 C–C and 1 C–Si.", "reaction_energies_eV (negative is downhill)": [{"reaction": "1/2 N₂(g) → N(surface)", "mean_from_the_starting_surface": {"r²SCAN+rVV10": -1.65, "RPBE": -1.16, "rev-vdW-DF2": -1.54, "HSE06": -1.45}, "methods_on_its_sign": "they agree", "mean_from_4_to_8_in_the_cell": {"r²SCAN+rVV10": -1.56, "RPBE": -1.13, "rev-vdW-DF2": -1.47, "HSE06": -1.41}}, {"reaction": "N(g) → N(surface)", "mean_from_the_starting_surface": {"r²SCAN+rVV10": -6.45, "RPBE": -6.21, "rev-vdW-DF2": -6.7, "HSE06": -6.35}, "methods_on_its_sign": "they agree"}, {"reaction": "NH₃(g) → N(surface) + 3/2 H₂(g)", "mean_from_the_starting_surface": {"r²SCAN+rVV10": -0.66, "RPBE": -0.35, "rev-vdW-DF2": -0.7, "HSE06": -0.34}, "methods_on_its_sign": "they agree"}], "taking_off_an_atom": {"about": "The energy to take one atom of the surface into the gas, alone or with ligands from within 5 Å. PET-MAD-S ranked up to 12 unlike atoms that have enough within that reach, mostly with only their own and the nearest others, and DFT relaxed what the easiest of those left behind. That had no further search, so each value is an upper bound on its reaction's energy in this cell. A lone atom was taken from a modified site. Bonds and moves are net changes, since a like atom can drop into the hole. Only these products were tried.", "from_this_surface": [{"leaves_as": "Si(g)", "its_unpaired_electrons_in_r²SCAN+rVV10": 2, "energy_eV": {"r²SCAN+rVV10": 8.22, "RPBE": 7.26, "rev-vdW-DF2": 8.08, "HSE06": 7.98}, "methods_on_the_sign": "they agree", "bonds_cut": {"C–Si": 3, "Si–N": 1}, "net_bonds_gained_by_the_rest": {"C–Si": 1}, "atoms_tried": 9, "largest_move_of_the_rest_Å": 2.3}], "from_the_starting_surface": [{"leaves_as": "Si(g)", "its_unpaired_electrons_in_r²SCAN+rVV10": 2, "energy_eV": {"r²SCAN+rVV10": 7.31, "RPBE": 6.17, "rev-vdW-DF2": 6.78, "HSE06": 7.17}, "methods_on_the_sign": "they agree", "bonds_cut": {"C–Si": 3}, "net_bonds_gained_by_the_rest": {"C–C": 2, "C–Si": -2}, "atoms_tried": 3, "largest_move_of_the_rest_Å": 2.42, "with_the_rest_in_its_lowest_known_form": {"about": "Another calculation reached a lower structure of the remaining atoms, by taking SiS off the surface with added S (1 in the cell). Getting there from this one may take several hops, which weren't calculated.", "energy_eV": {"r²SCAN+rVV10": 7.08, "RPBE": 5.91, "rev-vdW-DF2": 6.54, "HSE06": 6.98}}}]}, "the_modified_layer": {"about": "All in r²SCAN+rVV10, as means over each group. For the surface's own atoms, two numbers are the values before and after the modification. Bonds are judged by distance. A back bond joins two of the starting surface's atoms, other than H and terminal groups, and counts as broken once it's 25% longer or another atom has gone into it. ICOHP (more negative for a stronger covalent bond, and not a bond energy) and the bond order ICOBI come from our DFT code's own, still provisional projection, and compare only between bonds of the same elements. Bader's charges are left out where their basins are in doubt. Löwdin's depend on the projection, and show only trends.", "added_atoms": [{"atoms": "5 N, bonded to 3 Si", "height_over_those_Å": 0.33, "Bader_charge_e": -2.37, "Löwdin_charge_e": -0.96, "N–Si": {"length_Å": 1.769, "range_Å": [1.73, 1.8], "ICOHP_eV": -7.82, "ICOBI": 0.82}}, {"atoms": "3 N, bonded to 1 C and 1 Si", "height_over_those_Å": 0.74, "Bader_charge_e": -1.7, "Löwdin_charge_e": -0.49, "N–Si": {"length_Å": 1.76, "ICOHP_eV": -7.73, "ICOBI": 0.74}, "N–C": {"length_Å": 1.222, "ICOHP_eV": -23.22, "ICOBI": 1.95}}], "lowest_and_highest_added_atom_over_the_starting_top_Å": [-0.28, 1.48], "mean_distance_to_the_nearest_like_added_atom_Å": {"N": 2.79}, "the_surface's_atoms": [{"atoms": "1 C, bonded to 1 N of the added atoms", "rise_Å": 1.41, "Bader_charge_e": [-2.74, 0.61], "change_of_Löwdin_charge_e": 1.34, "back_bonds_an_atom": {"before": 3.0, "kept": 0.0, "broken": 3.0, "new": {"C": 1.0}}}, {"atoms": "1 C, bonded to 2 N of the added atoms", "rise_Å": 1.35, "Bader_charge_e": [-2.78, 1.8], "change_of_Löwdin_charge_e": 1.55, "back_bonds_an_atom": {"before": 3.0, "kept": 0.0, "broken": 3.0}}, {"atoms": "7 Si, bonded to 1 N of the added atoms", "rise_Å": 0.05, "Bader_charge_e": [2.86, 2.94], "change_of_Löwdin_charge_e": 0.07, "back_bonds_an_atom": {"before": 3.7, "kept": 2.9, "broken": 0.9, "new": {"C": 0.1}}, "kept_back_bonds": {"to": "C", "length_Å": [1.865, 1.896], "ICOHP_eV": [-7.38, -7.1], "ICOBI": [0.852, 0.815]}}, {"atoms": "4 Si, bonded to 2 N of the added atoms", "rise_Å": 0.21, "Bader_charge_e": [2.75, 2.67], "change_of_Löwdin_charge_e": 0.01, "size_of_the_Hirshfeld_moment_μB": [0, 0.31], "back_bonds_an_atom": {"before": 3.0, "kept": 1.5, "broken": 1.5}, "kept_back_bonds": {"to": "C", "length_Å": [1.817, 1.887], "ICOHP_eV": [-7.99, -7.03], "ICOBI": [0.969, 0.815]}}, {"atoms": "1 Si, bonded to 3 N of the added atoms", "rise_Å": 0.12, "Bader_charge_e": [2.76, 3.12], "change_of_Löwdin_charge_e": 0.25, "back_bonds_an_atom": {"before": 3.0, "kept": 1.0, "broken": 2.0}, "kept_back_bonds": {"to": "C", "length_Å": [1.851, 1.892], "ICOHP_eV": [-7.22, -6.83], "ICOBI": [0.862, 0.754]}}], "broken_back_bonds_in_the_cell": 14, "the_cell's_net_and_summed_absolute_moments_μB": {"after": [2.0, 1.9]}}, "levels_eV": {"about": "The edges are the highest filled and lowest empty levels on the mesh, from the vacuum over the top face. The whole slab's are often states of its untreated back, so the upper half's take only levels with a third or more of their weight above about the starting slab's middle, and can jump by 1 eV or more as a level crosses that share. They are a thin slab's, which may be surface states, and aren't the bulk's ionisation energy or electron affinity.", "edges": {"r²SCAN+rVV10": {"before": {"whole_slab": [-5.64, -4.63], "upper_half": [-5.64, -4.63]}, "after": {"whole_slab": [-5.7, -4.85], "upper_half": [-5.7, -4.05]}}, "HSE06": {"before": {"whole_slab": [-5.95, -4.39], "upper_half": [-5.95, -4.39]}, "after": {"whole_slab": [-6.03, -4.67], "upper_half": [-6.03, -3.82]}}}, "rise_of_the_vacuum_level_over_the_held_atoms'_potential": {"r²SCAN+rVV10": 0.38, "RPBE": 0.37, "rev-vdW-DF2": 0.35, "HSE06": 0.44}}, "other_structures": {"others_that_r²SCAN+rVV10_relaxed_to_within_0.01_to_0.2_eV_a_cell": 0, "some_with_other_sites_or_bonds (which needn't be the next lowest)": [{"r²SCAN+rVV10_energy_above_this_one_eV_a_cell": 0.36, "added_atoms": "5 N bonded to 3 Si; 2 N bonded to 1 C and 1 Si; 1 N bonded to 1 C. Broken bonds of the surface's own: 14. New ones: 6."}, {"r²SCAN+rVV10_energy_above_this_one_eV_a_cell": 0.42, "added_atoms": "4 N bonded to 1 C and 1 Si; 4 N bonded to 3 Si. Broken bonds of the surface's own: 11. New ones: 3."}, {"r²SCAN+rVV10_energy_above_this_one_eV_a_cell": 0.46, "added_atoms": "4 N bonded to 3 Si; 3 N bonded to 1 C and 1 Si; 1 N bonded to 1 C. Broken bonds of the surface's own: 10. New ones: 2."}]}, "structure": {"about": "Relaxed in r²SCAN+rVV10, in Cartesian Å, and without its 64 deepest atoms.", "cell": [[10.652, 0.0, 0.0], [0.0, 10.068, 0.0], [0.0, 0.0, 29.0]], "added": ["N 4.75 5.33 12.77", "N 6.16 0.79 12.64", "N 7.87 2.53 12.61", "N 10.57 3.20 11.14", "N 1.72 5.67 11.08", "N 3.71 0.72 11.06", "N 6.95 5.64 11.05", "N 5.27 3.17 11.01"], "others": ["C 7.01 1.66 12.64", "C 4.24 6.43 12.61", "C 8.47 7.66 12.46", "C 9.69 7.76 12.21", "C 3.84 7.59 12.13", "C 0.18 8.14 11.43", "C 5.18 8.21 11.35", "Si 7.05 7.39 11.31", "Si 5.32 0.05 11.30", "Si 2.05 7.41 11.27", "Si 0.08 4.98 11.25", "Si 3.65 2.48 11.22", "Si 8.95 2.43 11.21", "Si 5.38 4.88 11.18", "C 9.07 0.64 11.06", "Si 10.61 9.96 11.05", "Si 0.86 2.53 9.77", "C 7.96 8.14 9.76", "C 9.74 5.65 9.76", "Si 8.00 10.03 9.76", "C 2.63 3.15 9.76", "C 1.01 0.64 9.76", "C 7.97 3.15 9.75", "C 4.42 5.65 9.74", "Si 9.76 7.52 9.74", "C 6.23 0.60 9.74", "Si 7.96 5.03 9.74", "Si 2.76 0.02 9.73", "Si 2.65 5.02 9.73", "Si 4.46 7.55 9.70", "C 2.69 8.20 9.70", "Si 6.22 2.49 9.70", "C 10.65 8.18 8.21", "C 10.65 3.13 8.20", "Si 10.65 5.02 8.20", "Si 8.87 2.50 8.20", "Si 10.65 0.00 8.19", "Si 1.78 7.55 8.19", "C 1.77 5.65 8.19", "Si 3.54 2.51 8.19", "Si 7.11 7.53 8.18", "Si 5.35 10.06 8.18", "C 8.87 0.60 8.18", "Si 5.32 5.02 8.18", "C 7.11 5.64 8.17", "C 5.34 8.17 8.17", "C 3.57 0.62 8.17", "C 5.33 3.13 8.16"]}, "run_times": ["r²SCAN+rVV10 relaxation of the starting surface in our DFT code, with other functionals' single points (112 atoms): 855 s on 16 vCPUs (Intel Xeon).", "r²SCAN+rVV10 relaxations of a gas in our DFT code, with other functionals' single points, 5 runs (1 to 4 atoms): 29 to 470 s each on 8 vCPUs (AMD EPYC, Intel Xeon).", "relaxations with the treatment undone, on the learned potential PET-MAD-S (1.6): 24 s on 16 vCPUs (Intel Xeon 6975P-C).", "r²SCAN+rVV10 relaxations of the surfaces that products leave behind, in our DFT code, with other functionals' single points, 2 runs (111 to 119 atoms): 2,342 to 4,092 s each on 16 vCPUs (AMD EPYC 9755, Intel Xeon).", "HSE06 single points in our DFT code, from r²SCAN+rVV10's states, 2 runs (112 to 120 atoms): 55 to 63 s each on one H100.", "basin hopping on the learned potentials PET-MAD-XS and PET-MAD-S (1.6), 3 runs (120 atoms): 1,727 to 3,527 s each on 16 vCPUs (AMD EPYC, Intel Xeon).", "random changes to structures, with no calculation, 2 runs: 9 to 10 s each on 4 vCPUs (AMD EPYC).", "relaxations with a learned potential, and not DFT, 3 runs (120 atoms): 1 to 30 s each on one shared H100.", "r²SCAN+rVV10 relaxations of a coverage's candidates in our DFT code, with other functionals' single points, 4 runs (120 atoms): 2,293 to 8,443 s each on 16 vCPUs (AMD EPYC 9755, Intel Xeon 6975P-C, Intel Xeon Platinum 8488C)."]}